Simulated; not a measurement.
{"formula": "BaYCuTe3", "space_group": "Cmcm", "property": "infrared spectrum", "method": {"name": "r²SCAN+rVV10, from the harmonic vibrations at Γ and the Born charges, with the response to a field in r²SCAN", "program": "dft", "known_error": "In our tests of r²SCAN on 200 measured infrared and Raman lines of 41 crystals, half of the frequencies were within 1.6% and nine in ten within 7%, soft ones worst, but no intensity was compared with a measurement."}, "notes": ["By symmetry, the optical modes are 5Ag + 4B1g + B2g + 5B3g, seen in Raman spectra alone; 6B1u + 6B2u + 4B3u, seen in infrared spectra alone; and 2Au, seen in neither.", "Only a few kinds of bond are examined in naming a mode's motion, so it may also stretch others.", "The lines are at their harmonic, transverse frequencies. Stability away from Γ wasn't calculated. Intensities are areas, averaged over directions and for a mole of the formula as it's written. A relative one has the largest as 100, and is null where symmetry forbids the line. Brackets give the direction of the field that is absorbed. Only the main shares of the kinetic energy are given.", "The values leave out spin–orbit coupling.", "The remaining notes are on the crystal's structure and ground state.", "r²SCAN+rVV10 puts Cu's and Ag's filled d levels too high, so such a compound's gap is typically 0.6 to 1.1 eV too narrow, and can close.", "With spin–orbit coupling a gap in r²SCAN+rVV10 is usually too narrow, so it needn't be nearer the real one than the gap without."], "values": {"infrared_active_lines": 16, "strongest_line_cm-1": 132, "its_intensity_km_per_mol": 406, "total_intensity_km_per_mol": 1136, "highest_polar_longitudinal_frequency_cm-1": 200, "lines": [{"frequency_cm-1": 37, "symmetry": "B1u (∥ c)", "relative_intensity": 2, "raman_active": false, "kinetic_energy": "Te 51%, Ba 28%, Y 20%"}, {"frequency_cm-1": 45, "symmetry": "B1g", "relative_intensity": null, "raman_active": true, "kinetic_energy": "Te 43%, Cu 36%, Ba 21%"}, {"frequency_cm-1": 50, "symmetry": "Au", "relative_intensity": null, "raman_active": false, "kinetic_energy": "Te 64%, Y 36%"}, {"frequency_cm-1": 52, "symmetry": "B3u (∥ a)", "relative_intensity": 0, "raman_active": false, "kinetic_energy": "Cu 42%, Te 42%, Y 16%"}, {"frequency_cm-1": 55, "symmetry": "Ag", "relative_intensity": null, "raman_active": true, "kinetic_energy": "Te 47%, Ba 31%, Cu 22%"}, {"frequency_cm-1": 56, "symmetry": "B3g", "relative_intensity": null, "raman_active": true, "kinetic_energy": "Te 48%, Ba 37%"}, {"frequency_cm-1": 61, "symmetry": "B1u (∥ c)", "relative_intensity": 5, "raman_active": false, "kinetic_energy": "Te 53%, Y 24%, Cu 23%"}, {"frequency_cm-1": 69, "symmetry": "B3g", "relative_intensity": null, "raman_active": true, "kinetic_energy": "Ba 44%, Cu 29%, Te 26%"}, {"frequency_cm-1": 74, "symmetry": "B1g", "relative_intensity": null, "raman_active": true, "kinetic_energy": "Ba 53%, Cu 24%, Te 23%"}, {"frequency_cm-1": 75, "symmetry": "B2u (∥ b)", "relative_intensity": 8, "raman_active": false, "kinetic_energy": "Te 52%, Cu 23%, Ba 17%"}, {"frequency_cm-1": 77, "symmetry": "Ag", "relative_intensity": null, "raman_active": true, "kinetic_energy": "Ba 54%, Te 33%"}, {"frequency_cm-1": 87, "symmetry": "B3u (∥ a)", "relative_intensity": 2, "raman_active": false, "kinetic_energy": "Ba 74%"}, {"frequency_cm-1": 88, "symmetry": "B1u (∥ c)", "relative_intensity": 14, "raman_active": false, "kinetic_energy": "Ba 51%, Te 34%"}, {"frequency_cm-1": 90, "symmetry": "B2u (∥ b)", "relative_intensity": 18, "raman_active": false, "kinetic_energy": "Ba 47%, Te 44%"}, {"frequency_cm-1": 100, "symmetry": "B2g", "relative_intensity": null, "raman_active": true, "kinetic_energy": "Te 100%"}, {"frequency_cm-1": 108, "symmetry": "B1g", "relative_intensity": null, "raman_active": true, "kinetic_energy": "Te 77%, Ba 22%"}, {"frequency_cm-1": 117, "symmetry": "B3g", "relative_intensity": null, "raman_active": true, "kinetic_energy": "Te 84%"}, {"frequency_cm-1": 118, "symmetry": "B2u (∥ b)", "relative_intensity": 9, "raman_active": false, "kinetic_energy": "Te 58%, Cu 19%"}, {"frequency_cm-1": 124, "symmetry": "Ag", "relative_intensity": null, "raman_active": true, "kinetic_energy": "Te 89%"}, {"frequency_cm-1": 125, "symmetry": "B1g", "relative_intensity": null, "raman_active": true, "kinetic_energy": "Te 57%, Cu 39%", "motion": "stretches Cu–Te"}, {"frequency_cm-1": 126, "symmetry": "B3u (∥ a)", "relative_intensity": 0, "raman_active": false, "kinetic_energy": "Te 60%, Cu 32%", "motion": "stretches Cu–Te"}, {"frequency_cm-1": 128, "symmetry": "Ag", "relative_intensity": null, "raman_active": true, "kinetic_energy": "Te 87%"}, {"frequency_cm-1": 129, "symmetry": "B2u (∥ b)", "relative_intensity": 1, "raman_active": false, "kinetic_energy": "Te 49%, Cu 35%", "motion": "stretches Cu–Te"}, {"frequency_cm-1": 129, "symmetry": "Au", "relative_intensity": null, "raman_active": false, "kinetic_energy": "Y 64%, Te 36%"}, {"frequency_cm-1": 132, "symmetry": "B3u (∥ a)", "relative_intensity": 100, "raman_active": false, "kinetic_energy": "Y 52%, Te 36%"}, {"frequency_cm-1": 134, "symmetry": "B1u (∥ c)", "relative_intensity": 27, "raman_active": false, "kinetic_energy": "Cu 55%, Te 34%", "motion": "stretches Cu–Te"}, {"frequency_cm-1": 137, "symmetry": "Ag", "relative_intensity": null, "raman_active": true, "kinetic_energy": "Cu 56%, Te 44%", "motion": "stretches Cu–Te"}, {"frequency_cm-1": 142, "symmetry": "B3g", "relative_intensity": null, "raman_active": true, "kinetic_energy": "Cu 50%, Te 49%", "motion": "stretches Cu–Te"}, {"frequency_cm-1": 143, "symmetry": "B3g", "relative_intensity": null, "raman_active": true, "kinetic_energy": "Te 92%"}, {"frequency_cm-1": 164, "symmetry": "B1u (∥ c)", "relative_intensity": 23, "raman_active": false, "kinetic_energy": "Y 65%, Te 29%"}, {"frequency_cm-1": 173, "symmetry": "B2u (∥ b)", "relative_intensity": 28, "raman_active": false, "kinetic_energy": "Y 70%, Te 22%"}, {"frequency_cm-1": 173, "symmetry": "B1u (∥ c)", "relative_intensity": 41, "raman_active": false, "kinetic_energy": "Y 58%, Te 42%"}, {"frequency_cm-1": 177, "symmetry": "B2u (∥ b)", "relative_intensity": 0, "raman_active": false, "kinetic_energy": "Y 77%, Te 17%"}]}, "structure": {"cell": {"a": 4.41, "b": 14.79, "c": 11.355}, "sites": [["Ba", "4c", 0, 0.2507, 0.25], ["Y", "4a", 0, 0, 0], ["Cu", "4c", 0, 0.5334, 0.25], ["Te", "4c", 0, 0.9306, 0.25], ["Te", "8f", 0, 0.3625, 0.5613]], "relaxed_in": "r²SCAN+rVV10", "starting_structure": "a measured one from the Crystallography Open Database"}, "ground_state": {"method": "r²SCAN+rVV10", "program": "dft", "energy_above_hull_meV_per_atom": 0, "magnetic_order": "none"}, "notes_on_the_results": {"notes": ["The Born charges, as means over directions and each element's atoms, are 2.98 for Ba, 3.78 for Y, 0.53 for Cu and −2.43 for Te. A line's dipole needn't follow from the mean Born charges, since their principal values run from 2.29 to 4.66 for Y and from −3.25 to −1.92 for Te."]}, "run_times": {"this_property": ["r²SCAN+rVV10 finite-difference Γ-point phonons with their ground state (12 atoms, 80 k-points): 2.2 min on 16 vCPUs (AMD EPYC).", "r²SCAN DFPT permittivity and Born charges with their ground state (12 atoms, 80 k-points, 605-point k-mesh for the density and further k-points of its own for the field's response): 2.6 min on 16 vCPUs (AMD EPYC).", "Together these used 76 vCPU-minutes."]}}